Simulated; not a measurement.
{"title": "The residual resistivity of TiAl (L10) with a long-range order of 0.49", "composition, at.%": {"Ti": 50.0, "Al": 50.0}, "the perfect crystal": "TiAl (L10), P4/mmm (123)", "series": ["The residual resistivity of TiAl (L10) as it loses its order", "The residual resistivity of aluminides with a long-range order of about 0.5"], "method": "The Kubo–Greenwood formula, summed by our own script on the levels and velocities of plane-wave PAW DFT in VASP 6.6.1, in r²SCAN, PBEsol and LDA, all on structures that PBEsol relaxed at 400 eV on 2×2×2 k-points. Each method has one self-consistent run on each cell, on 8 other inequivalent k-points, at 400 eV, with a Gaussian smearing of 0.1 eV and the PBE PAW datasets Al and Ti_pv. The runs have no spin, and no moments were tried. A periodic cell conducts perfectly by itself, so each one's conductivity, as a mean over directions, was summed with an added scattering rate η of 0.1 to 0.5 eV (a Lorentzian's half width), and fitted to 1/(ρ + aη) + cη. The result is the cells' mean ρ, and the extrapolation is our own. The atoms are at rest, so it leaves out phonons, as well as grain boundaries, surfaces, spin–orbit coupling and localisation beyond the cell.", "structures found by": "Three supercells of different shapes each had 102 Ti and 102 Al sites. In each, 26 random atoms of each element swapped places. The long-range order is 1 less the shares of each element's sites that hold the other, so that 0 is random. Each cell was shaken and relaxed on the learned potential PET-MAD, and PBEsol then relaxed its atoms and its cell. The disorder is frozen in, and wasn't annealed. We didn't calculate whether the crystal would hold so much, or would hold it in this form, so a real film may instead have other defects, clusters or a second phase.", "our tests": "We compared about 680 of our results with about 3 defects for each 100 sites, in PBEsol, with the dilute limit by another method and program, which they needn't match exactly. In hosts with ample carriers, about 530 defects with no spin gave a median of 0.99 times that limit, with four fifths between 0.78 and 1.22 times, and all between 0.3 and 2.5. Another 70 weak scatterers, whose limit is under 5 µΩ·cm, gave 0.8 to 2.3 times, and 34 that were run with spin 0.2 to 1.9. In semimetals and other hosts with few carriers, 46 gave 0.1 to 3.3 times. That leaves out the cases that we call unresolved and ten whose guests lay in another place, and no larger amount was compared. The functionals share these errors, so their spread is no bound on them.", "lab check": "This method narrowly passed its lab check on crystals. r²SCAN (or PBEsol, for three with moments) was off by a factor of 1.32 on average, where our limit for passing is 1.35, against the measured residual resistivities of 21 crystals with 2 to 26% of vacancies or solutes. It gave 0.6 to 1.3 times the measured value, but 3.5 times for one nitride whose perfect crystal is unstable. It put in the right order all ten pairs that differ only in amount, and whose measured values differ by over 20%. None had interstitials or exchanged atoms, and none was of NiAl, TiN, Ru, Mo, Rh or Ir.", "doubts": ["These cells have no spin, though r²SCAN gives their host or guest moments in some of our other runs. So r²SCAN's value may not be for its own lowest state."], "results": {"r²SCAN": {"the residual resistivity, in µΩ·cm": 157, "the same from each cell alone, µΩ·cm": [156, 158, 157], "the same from η of 0.2 to 0.6 eV, µΩ·cm": 157, "the same for the perfect crystal, which should give zero, µΩ·cm": 2.1, "states at the Fermi level, per eV and atom": 0.83, "the perfect crystal's states there": 0.75, "energy over the perfect crystal, eV per atom": 0.131}, "PBEsol": {"the residual resistivity, in µΩ·cm": 151, "the same from each cell alone, µΩ·cm": [151, 151, 151], "the same from η of 0.2 to 0.6 eV, µΩ·cm": 151, "the same for the perfect crystal, which should give zero, µΩ·cm": 2.7, "states at the Fermi level, per eV and atom": 0.91, "the perfect crystal's states there": 0.89, "energy over the perfect crystal, eV per atom": 0.114}, "LDA": {"the residual resistivity, in µΩ·cm": 150, "the same from each cell alone, µΩ·cm": [151, 150, 150], "the same from η of 0.2 to 0.6 eV, µΩ·cm": 150, "the same for the perfect crystal, which should give zero, µΩ·cm": 2.8, "states at the Fermi level, per eV and atom": 0.92, "the perfect crystal's states there": 0.91, "energy over the perfect crystal, eV per atom": 0.117}}, "the methods' range, as % of their mean": 5, "the relaxed cells, in PBEsol": {"density, g/cm³": 3.89, "the perfect crystal's density, g/cm³": 3.94, "swelling over the perfect crystal with as many sites, % by volume (unsure by 0.5 points or more)": 1.2, "the largest principal strain of any cell against the perfect crystal, at equal volumes, % (unsure by up to 2 points)": 1.4, "rms move of the atoms from their sites, Å": 0.08, "shortest and typical distance from an atom of the first element to the nearest of the second, Å": {"Al–Al": [2.72, 2.78], "Al–Ti": [2.67, 2.77], "Ti–Ti": [2.68, 2.77]}}, "the first cell": {"vectors, Å": [[0.037, 11.232, -8.087], [-14.052, -2.843, -4.027], [-5.622, 8.425, 12.158]], "atoms, Å": [["Al", -16.81, 13.96, -4.0], ["Al", -16.85, 5.6, 0.08], ["Al", -16.83, 5.59, 4.08], ["Al", -16.8, 5.58, 8.09], ["Al", -16.85, 8.36, 0.07], ["Al", -16.86, 8.44, 4.12], ["Al", -16.91, 11.13, -4.02], ["Al", -16.87, 11.15, 0.01], ["Al", -16.84, 11.22, 4.1], ["Al", -16.79, 13.99, 0.01], ["Al", -14.05, 0.02, -4.0], ["Al", -12.63, 12.57, -6.05], ["Al", -14.07, 11.18, -8.05], ["Al", -12.65, 4.15, -1.93], ["Al", -14.08, 2.76, -3.98], ["Al", -14.04, 5.56, -4.0], ["Al", -14.07, 5.55, 0.1], ["Al", -14.05, 8.41, -8.05], ["Al", -14.05, 8.32, -3.98], ["Al", -14.02, 8.33, 0.03], ["Al", -14.01, 8.37, 4.1], ["Al", -14.02, 8.39, 8.11], ["Al", -12.63, 12.51, -2.03], ["Al", -14.07, 11.11, -4.04], ["Al", -14.02, 11.15, 0.04], ["Al", -14.08, 11.18, 4.11], ["Al", -14.02, 13.98, 0.0], ["Al", -7.03, 7.03, -6.09], ["Al", -14.08, 13.99, 4.07], ["Al", -9.8, 1.48, 2.01], ["Al", -11.29, -0.04, -0.06], ["Al", -11.26, 2.78, -4.01], ["Al", -11.21, 2.83, 0.02], ["Al", -11.18, 2.84, 4.04], ["Al", -11.21, 5.64, -4.0], ["Al", -9.77, 7.08, 2.05], ["Al", -11.18, 5.62, 0.03], ["Al", -9.77, 6.94, 6.14], ["Al", -11.18, 5.57, 4.08], ["Al", -9.84, 9.89, -2.03], ["Al", -11.23, 8.43, -4.03], ["Al", -9.82, 9.77, 6.11], ["Al", -11.24, 8.41, 4.08], ["Al", -11.24, 8.37, 8.16], ["Al", -9.89, 12.6, 2.11], ["Al", -11.23, 11.19, 0.08], ["Al", -9.86, 12.61, 6.12], ["Al", -11.27, 11.17, 4.08], ["Al", -9.8, 15.41, 2.1], ["Al", -11.22, 13.94, 0.0], ["Al", -11.29, 14.04, 4.05], ["Al", -6.98, 1.43, 1.99], ["Al", -8.43, 0.03, -0.03], ["Al", -6.99, 4.21, -2.05], ["Al", -6.98, 15.46, -1.9], ["Al", -8.39, 2.86, 4.07], ["Al", -8.42, 5.66, -4.06], ["Al", -6.95, 6.97, 2.0], ["Al", -8.37, 5.65, -0.02], ["Al", -8.33, 5.61, 4.06], ["Al", -8.4, 8.43, -8.11], ["Al", -8.4, 8.47, 0.01], ["Al", -8.38, 8.4, 4.09], ["Al", -8.4, 8.41, 8.16], ["Al", -8.39, 11.25, -4.07], ["Al", -8.41, 11.18, 4.08], ["Al", -1.38, 4.25, -2.1], ["Al", -8.42, 11.22, 8.1], ["Al", -7.01, 15.51, 2.1], ["Al", -8.48, 14.06, 0.01], ["Al", -1.32, 9.9, -6.13], ["Al", -8.39, 16.87, 4.07], ["Al", -5.59, -0.02, 0.0], ["Al", -5.61, 2.8, -4.02], ["Al", -4.19, 4.23, 2.09], ["Al", -5.6, 2.82, -0.02], ["Al", -5.58, 14.04, -3.99], ["Al", -5.59, 5.6, -4.02], ["Al", -5.56, 5.59, -0.02], ["Al", -5.59, 5.6, 4.12], ["Al", -5.58, 5.66, 8.17], ["Al", -4.2, 9.79, 2.02], ["Al", -5.6, 8.42, -0.03], ["Al", -5.61, 8.43, 4.12], ["Al", -5.59, 8.46, 8.11], ["Al", -5.61, 11.23, -4.06], ["Al", -18.3, 9.81, 2.03], ["Al", -5.64, 11.25, 4.07], ["Al", -5.64, 11.32, 8.07], ["Al", -5.54, 16.89, 4.05], ["Al", -1.41, 1.42, 1.98], ["Al", -2.76, 0.03, -0.02], ["Al", -2.79, 2.85, 0.01], ["Al", -2.84, 14.03, -3.96], ["Al", -2.78, 5.62, -4.07], ["Al", -15.47, 4.17, -1.9], ["Al", -2.79, 5.6, 0.0], ["Al", -2.79, 8.37, -4.03], ["Al", -2.79, 8.35, 0.01], ["Al", -15.46, 9.73, -2.0], ["Al", -2.85, 11.17, -0.02], ["Al", -12.66, -1.43, -2.04], ["Ti", -15.43, 15.32, -2.08], ["Ti", -15.42, 7.0, 2.13], ["Ti", -15.41, 6.96, 6.07], ["Ti", -9.83, 9.77, -10.12], ["Ti", -15.52, 9.77, 2.1], ["Ti", -15.48, 9.81, 6.16], ["Ti", -15.39, 12.48, -2.0], ["Ti", -15.37, 12.55, 1.99], ["Ti", -9.85, 4.18, -5.96], ["Ti", -15.39, 15.39, 2.12], ["Ti", -12.63, 1.4, -2.01], ["Ti", -12.65, 4.17, 2.1], ["Ti", -14.05, 2.72, 0.13], ["Ti", -12.55, 15.3, -1.98], ["Ti", -13.98, 13.93, -4.06], ["Ti", -12.64, 6.98, -6.05], ["Ti", -14.01, 5.72, -8.1], ["Ti", -12.6, 6.9, -1.94], ["Ti", -12.52, 6.95, 2.04], ["Ti", -12.51, 6.98, 6.09], ["Ti", -13.97, 5.48, 4.17], ["Ti", -6.99, 9.79, -10.07], ["Ti", -14.01, 5.6, 8.0], ["Ti", -12.69, 9.79, -5.96], ["Ti", -12.66, 9.75, -2.01], ["Ti", -12.72, 9.79, 2.0], ["Ti", -12.61, 9.87, 6.17], ["Ti", -7.0, 1.45, -2.04], ["Ti", -12.65, 12.58, 2.16], ["Ti", -12.64, 12.63, 6.04], ["Ti", -12.65, 15.39, 1.93], ["Ti", -9.81, 1.37, -2.06], ["Ti", -11.23, -0.05, -4.03], ["Ti", -9.8, 4.29, -2.0], ["Ti", -9.75, 4.32, 2.03], ["Ti", -9.74, 4.24, 6.08], ["Ti", -9.8, 7.05, -6.1], ["Ti", -11.29, 5.56, -8.11], ["Ti", -9.77, 7.18, -2.05], ["Ti", -9.79, 7.03, 10.15], ["Ti", -11.08, 16.76, 0.13], ["Ti", -9.92, 9.85, -6.12], ["Ti", -11.3, 8.32, -8.09], ["Ti", -9.87, 9.82, 2.11], ["Ti", -11.17, 8.46, 0.04], ["Ti", -4.19, 1.41, -1.93], ["Ti", -9.88, 12.59, -2.08], ["Ti", -11.18, 11.24, -4.13], ["Ti", -4.29, 6.93, -6.08], ["Ti", -8.45, 2.78, -4.01], ["Ti", -6.89, 4.19, 2.01], ["Ti", -8.4, 2.87, -0.01], ["Ti", -6.98, 7.02, -2.07], ["Ti", -7.03, 6.95, 6.18], ["Ti", -6.94, 7.11, 10.09], ["Ti", -8.38, 16.87, 0.1], ["Ti", -6.98, 9.81, -6.13], ["Ti", -7.04, 9.84, -2.01], ["Ti", -8.42, 8.51, -4.11], ["Ti", -6.95, 9.72, 2.05], ["Ti", -7.03, 9.77, 6.1], ["Ti", -7.01, 9.92, 10.13], ["Ti", -7.02, 12.7, -1.97], ["Ti", -7.19, 12.7, 2.16], ["Ti", -8.45, 11.31, 0.08], ["Ti", -7.05, 12.63, 6.04], ["Ti", -7.04, 15.51, 6.09], ["Ti", -8.47, 14.06, 4.18], ["Ti", -4.21, 1.46, 2.02], ["Ti", -4.14, 4.15, -2.08], ["Ti", -4.25, 15.46, -1.88], ["Ti", -4.2, 6.97, -1.97], ["Ti", -4.2, 7.03, 2.07], ["Ti", -4.21, 7.09, 6.0], ["Ti", -18.22, 4.25, 6.17], ["Ti", -4.12, 9.81, -6.07], ["Ti", -5.54, 8.35, -8.13], ["Ti", -4.24, 9.78, -2.13], ["Ti", -5.61, 8.43, -4.12], ["Ti", -4.2, 9.9, 6.17], ["Ti", -18.26, 7.04, 6.04], ["Ti", -4.19, 12.57, -2.04], ["Ti", -4.17, 12.56, 2.02], ["Ti", -5.69, 11.27, 0.05], ["Ti", -12.72, 1.43, -6.04], ["Ti", -4.2, 15.45, 2.05], ["Ti", -5.7, 13.99, 0.17], ["Ti", -18.18, 12.56, 1.99], ["Ti", -5.72, 14.1, 4.04], ["Ti", -12.61, 7.06, -10.19], ["Ti", -15.54, 1.41, -1.89], ["Ti", -15.46, 12.49, -6.04], ["Ti", -1.34, 6.94, -2.07], ["Ti", -15.47, 4.16, 2.14], ["Ti", -2.75, 5.63, 4.14], ["Ti", -15.48, 6.92, -5.97], ["Ti", -15.5, 6.97, -2.01], ["Ti", -15.47, 9.65, -6.08], ["Ti", -2.79, 11.17, -4.08], ["Ti", -19.57, 5.67, 8.04], ["Ti", -12.64, 4.21, -6.1], ["Ti", -14.0, 2.94, -8.16]]}, "run_times": ["relaxations with the learned potential PET-MAD, and not DFT, 4 runs (204 atoms): 43 to 51 s each on 4 vCPUs (AMD EPYC).", "PBEsol relaxation, in VASP, 4 runs (204 atoms): 666 to 3,643 s each on 32 vCPUs (AMD EPYC).", "r²SCAN single point with optical matrix elements, in VASP, 6 runs (204 atoms): 2,502 to 4,322 s each on 32 vCPUs (AMD EPYC, Intel Xeon).", "PBEsol single point with optical matrix elements, in VASP, 6 runs (204 atoms): 1,374 to 3,975 s each on 32 vCPUs (AMD EPYC, Intel Xeon).", "LDA single point with optical matrix elements, in VASP, 6 runs (204 atoms): 1,421 to 3,550 s each on 32 vCPUs (AMD EPYC, Intel Xeon)."]}